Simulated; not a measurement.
{"formula": "BaBiNbO6", "space_group": "P-31c", "property": "vacancy", "of": {"defect": "Bi vacancy", "charge": 0}, "method": {"name": "r²SCAN supercell, relaxed in a fixed cell", "program": "dft", "known_error": "In 25 pure metals the vacancy's energy was 0.3 eV from the measured one on average and up to 1.1 eV off, and five vacancies other than O's in compounds with a gap were 0.2 to 1.1 eV too low; no alloy or metallic compound was checked, and of magnetic compounds only two oxides, whose O vacancies were 0.3 and 0.9 eV too high."}, "notes": ["It is in a supercell of 72 atoms that repeats every 11.0 Å.", "In the compound the chemical potential of Bi is at most its element's, and wherever it is lower, the vacancy costs less by as much.", "Only the neutral defect was calculated, though in a crystal with a gap a charged one may cost less.", "The values leave out spin–orbit coupling.", "The remaining notes are on the crystal's structure and ground state.", "The gap in r²SCAN is typically 20 to 30% too narrow, by our tests."], "structure": {"cell": {"a": 5.521, "c": 11.337}, "sites": [["Ba", "2b", 0, 0, 0], ["Bi", "2c", "1/3", "2/3", 0.25], ["Nb", "2d", "2/3", "1/3", 0.25], ["O", "12i", 0.0138, 0.3982, 0.6489]], "relaxed_in": "r²SCAN", "starting_structure": "a calculated one from the Alexandria database"}, "values": {"formation_energy_with_its_atom_put_in_its_element_eV": 6.31, "the_same_with_no_atom_moved_eV": 10.43, "element_as": "rhombohedral Bi (space group R-3m)", "change_of_net_moment_muB": 1.0}, "ground_state": {"method": "r²SCAN", "program": "dft", "energy_above_hull_meV_per_atom": 62, "magnetic_order": "none"}, "notes_on_the_results": {"notes": ["Relaxing moves the nearest atoms: 6 O by between 1.21 Å inwards and 0.40 Å outwards. That counts only the distance from the site, and the whole move is up to 2.19 Å. The distances that shorten by 0.4 Å or more, to under 3.6 Å, are 2 O–O from 3.06 to 1.35 Å, 1 Ba–O from 3.76 to 3.06 Å, 4 Ba–O from 3.76 to 3.31 Å, 1 Ba–O from 5.17 to 3.51 Å, 1 Nb–O from 4.82 to 3.17 Å, 1 Nb–O from 4.07 to 3.18 Å and 3 more, which may include new bonds.", "The crystal's gap in r²SCAN is 1.96 eV, and the vacancy leaves no level deep in it, and no free electrons or holes. Its empty levels lie down to about 0.2 eV under the conduction band, and its filled levels lie up to about 0.2 eV above the valence band.", "The vacancy is set against the supercell relaxed without it, which lies 0.12 eV under the undistorted crystal. A learned potential (PET-OMat) gave DFT its first guess. It also pushed the atoms around this vacancy to look for other minima, and the lowest that it reached in that way led DFT to the form that counts. Such a search can miss a still lower one. Four further starting structures for DFT had a new bond between two of the vacancy's anions, or one anion moved into the empty site. Those gave no clearly lower form. Also relaxed: the same site from a starting structure with an anion in the empty site, 0.63 eV higher (its largest move is O's 2.18 Å, its shortest new contact is O–O at 1.35 Å and its highest filled level lies about 0.8 eV above the valence band); the same site from a starting structure with bonded anions, 0.72 eV higher (its largest move is O's 1.02 Å and its shortest new contact is O–O at 1.20 Å); the same site from a starting structure with bonded anions, 1.72 eV higher (its largest move is O's 1.38 Å, its shortest new contact is O–O at 1.18 Å and its highest filled level lies about 1.0 eV above the valence band); the same site from the undistorted crystal, 3.87 eV higher."]}, "run_times": {"this_property": ["The learned potential PET-OMat, relaxations of a supercell with a vacancy (71 atoms, 1 defect position): 2.2 min on 16 vCPUs (Intel Xeon).", "r²SCAN relaxation in a fixed cell, 13 runs (2×2×2 k-mesh): from 29 s (71 atoms, 10 steps) to 3.4 min (71 atoms, spin-polarised, 16 steps) on 16 vCPUs, summing to 20 min.", "r²SCAN single point, 16 runs: from 21 s (71 atoms, 2×2×2 k-mesh, spin-polarised) to 2.0 min (71 atoms, 3×3×3 k-mesh, spin-polarised) on 16 vCPUs, summing to 13 min.", "r²SCAN single point, 2 runs (18 atoms): 8 s (32 k-points) and 13 s (108 k-points) on 4 vCPUs (AMD EPYC).", "Together these used 9.4 vCPU-hours.", "Its runs, timed or not, include those on the perfect crystal, but not any shared ones behind its element's energy."]}}